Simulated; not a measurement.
{"reaction": "Co(iPr-amd)2 + HF → CoF(iPr-amd) + HiPr-amd", "what": "Exchange of iPr-amd in bis(N,N'-diisopropylacetamidinato)cobalt with HF, in the gas", "ligands": {"iPr-amd": "N,N'-diisopropylacetamidinato"}, "about": "Each species is calculated as one uncharged molecule in vacuum, in its lowest form found, whatever its form in a real solid, liquid or vapour. Molecules are chosen to fill series, and some have never been made.", "series": ["Exchange of iPr-amd in M(iPr-amd)2 with HF, in the gas", "Exchange of X in CoX2 with HF, in the gas", "Exchange of iPr-amd in Co(iPr-amd)2 with a co-reactant, in the gas"], "method": {"program": "The DFT code, in Gaussian basis sets, with all electrons and scalar relativity (X2C).", "structures": "Shapes, conformers and spins were searched with the learned potential OrbMol-v2. The lowest few of each spin were then relaxed in PBE0-D3(BJ), which also gave the harmonic vibrations. That used x2c-TZVPPall on C and H, and the energies' basis on other atoms.", "energies": "Single points on those structures, each with a search for lower electronic states, in x2c-TZVPPall (quadruple zeta from K on) with added diffuse functions, and with no counterpoise correction. Open shells are unrestricted, and so is a singlet where that lowers it. Each species has the spin that is lowest in ωB97M-V, which is the main method. ωB97M(2) is a double hybrid. Its second-order term can fail badly for a partly filled d shell, above all in the first row.", "thermal_terms": "An ideal gas at 1 bar, of rigid rotors with PBE0-D3(BJ)'s unscaled harmonic vibrations. The entropy of modes under about 100 cm⁻¹ is damped by Grimme's formula. Only one conformer counts, so entropies and free energies of floppy molecules are rough. All the methods share these terms, and the spin–orbit shift.", "charges_and_bond_orders": "Intrinsic charges and spin populations come from the DFT code's own form of intrinsic atomic orbitals, and bond orders are Wiberg–Mayer indices in similar orbitals.", "spin_orbit_coupling": "Only degenerate radicals' first-order lowering is counted, from their PBE0 orbitals, or for a free atom from the DFT code's built-in PBE atom."}, "check_against_measurements": "This reaction counts as unchecked, as the check had too few cases like it. On 30 measured exchange enthalpies (nearly all the mean, per ligand, of replacing all of a centre's halides, methyls or hydrides with HF or water), ωB97M-V is off by a mean of 5 kJ/mol (11%), and passes the marks that were set beforehand.", "check_of_the_search": "Of 139 random reactions that were searched again, with 2.5 times the effort and other random starts, 0 of 263 species and 2 of 32 saddles came out over 4 kJ/mol lower. The largest fall in a barrier was 41 kJ/mol (13%). The reaction enthalpies moved by a mean of 0.1 kJ/mol (0.04%). That leaves out 1 whose repeat hadn't ended.", "products_less_reactants": {"enthalpy_at_298_K_kJ_per_mol": {"ωB97M-V": 25.9, "PBE0-D3(BJ)": 27.9, "r²SCAN-D4": 23.0, "ωB97M(2)": 34.5}, "agreement": "The 4 values agree on its sign. They span 12 kJ/mol, or 45% of ωB97M-V's.", "its_parts_kJ_per_mol": {"ωB97M-V electronic energy": 20.4, "spin–orbit shift": 0.0, "PBE0-D3(BJ) zero-point energy": 10.6, "heating to 298 K": -5.1}, "PBE0-D3(BJ)_entropy_at_298_K_J_per_mol_K": 66, "ωB97M-V_Gibbs_energy_at_1_bar_kJ_per_mol": {"298 K": 6, "500 K": -9, "700 K": -24}, "D3(BJ)_dispersion's_part_of_PBE0's_value_kJ_per_mol": 22.1}, "barrier": {"path": "One step, in the reactant's spin, in which one molecule of the co-reactant binds to the centre, and passes a hydrogen to the leaving ligand's donor atom. No other mechanism was searched, and one may be faster. Any complex of the two reactants isn't calculated here. Where a Lewis acid meets a base such as NH3 or H2O, the barrier from their complex can be higher by 100 kJ/mol or more.", "search": "It's the lowest found in 56 tries with the learned potential OrbMol-v2, refined in PBE0-D3(BJ). It was followed downhill to both sides in PBE0-D3(BJ) too.", "check_against_measurements": "This kind of step is unchecked, as the check had no such case. A check on 9 measured activation energies (of β-hydride elimination from alkyls of B, Al and Ga, and of the decay of SiH4, Si2H6 and GeH4) missed its marks, as only 5 gave a saddle in PBE0. With ωB97M-V added for such saddles, 9 of the same cases give one, and ωB97M-V is off by a mean of 10 kJ/mol (6.3%), and most on Si2H6, whose saddle lies under its products. Its changes between like molecules are 83% off, and too few are clear for a verdict.", "notes": ["The saddle lies below the separate reactants, which first bind to each other.", "In enthalpy the saddle lies below the separate products, so parting those takes more than this barrier."], "from_the_separate_reactants_to_the_saddle_without_tunnelling": {"enthalpy_at_298_K_kJ_per_mol": {"ωB97M-V": -43.3, "PBE0-D3(BJ)": -44.8, "r²SCAN-D4": -50.6, "ωB97M(2)": -38.2}, "agreement": "The 4 values agree on its sign. They span 12 kJ/mol, or 29% of ωB97M-V's.", "its_parts_kJ_per_mol": {"ωB97M-V electronic energy": -44.3, "spin–orbit shift": 0.0, "PBE0-D3(BJ) zero-point energy": 7.7, "heating to 298 K": -6.6}, "PBE0-D3(BJ)_entropy_at_298_K_J_per_mol_K": -162, "ωB97M-V_Gibbs_energy_at_1_bar_kJ_per_mol": {"298 K": 5, "500 K": 38, "700 K": 71}, "D3(BJ)_dispersion's_part_of_PBE0's_value_kJ_per_mol": -14.1}, "saddle_in_PBE0-D3(BJ)": {"imaginary_wavenumber_cm⁻¹": 77, "breaking": [{"bond": "F–H", "length_Å": 1.018, "order": 0.51}, {"bond": "Co–N", "length_Å": 2.188, "order": 0.2}], "forming": [{"bond": "N–H", "length_Å": 1.462, "order": 0.3}, {"bond": "Co–F", "length_Å": 2.464, "order": 0.07}], "moving_hydrogen's_intrinsic_charge_e": 0.39, "centre's_intrinsic_charge_e": 1.22, "atoms_Å": "Co 0.000 0.000 0.000; C -3.175 0.884 1.511; C -2.655 1.913 0.522; C -3.595 2.027 -0.674; N -1.327 1.533 0.118; C -0.440 2.343 -0.441; C -0.627 3.814 -0.643; N 0.655 1.692 -0.801; C 1.860 2.317 -1.286; C 2.539 1.376 -2.268; C 2.795 2.657 -0.130; H -3.199 -0.102 1.040; H -4.185 1.132 1.841; H -2.527 0.823 2.386; H -2.635 2.886 1.035; H -4.602 2.313 -0.359; H -3.238 2.770 -1.390; H -3.655 1.066 -1.190; H -0.685 4.038 -1.710; H -1.536 4.176 -0.167; H 0.224 4.365 -0.241; H 1.610 3.244 -1.819; H 3.462 1.812 -2.656; H 2.786 0.437 -1.767; H 1.880 1.153 -3.108; H 3.052 1.744 0.410; H 3.716 3.122 -0.490; H 2.318 3.343 0.573; C 0.281 0.074 3.621; C -0.176 -1.300 3.156; C 0.620 -2.393 3.859; N -0.024 -1.360 1.714; C -0.730 -2.188 0.929; C -1.540 -3.334 1.450; N -0.655 -1.862 -0.337; C -1.245 -2.614 -1.418; C -2.580 -2.003 -1.822; C -0.276 -2.630 -2.590; H 0.162 0.180 4.700; H 1.336 0.222 3.376; H -0.290 0.860 3.125; H -1.236 -1.408 3.423; H 0.296 -3.389 3.552; H 1.680 -2.296 3.615; H 0.509 -2.320 4.943; H -2.413 -3.521 0.828; H -0.931 -4.241 1.462; H -1.870 -3.146 2.470; H -1.413 -3.651 -1.104; H -3.024 -2.546 -2.659; H -2.434 -0.963 -2.122; H -3.287 -2.013 -0.990; H -0.079 -1.608 -2.925; H 0.675 -3.076 -2.299; H -0.687 -3.193 -3.430; F 2.180 -0.882 0.737; H 1.349 -1.180 1.245"}}, "rates": {"method": "Transition-state theory for this one path, with no tunnelling or recrossing, for a free precursor molecule in 100 Pa of the co-reactant. It's capped where the step or its reverse would outrun the collisions of hard spheres 5 Å across. Where the two bind by over about 90 kJ/mol, most of the precursor can be held as their complex, and reacts more slowly than this. It's the forward rate alone, in the high-pressure limit, so a small molecule at a reactor's pressure can be far slower, and a surface far faster. The rates aren't checked against measurements, and an error of 10 kJ/mol changes one 8-fold at 300 °C. The methods share their entropies, whose error can be tenfold too, and isn't in the spread.", "200 °C": {"log10_of_the_rate_per_s": {"ωB97M-V": 6.3, "PBE0-D3(BJ)": 6.5, "r²SCAN-D4": 6.9, "ωB97M(2)": 5.8}, "spread_across_methods_in_powers_of_ten": 1.2, "at the cap that the reactants' meeting sets": ["r²SCAN-D4"], "in_ωB97M-V": {"set_by": "the saddle", "ΔH_kJ_per_mol": -45, "log10_of_the_prefactor_of_exp(−ΔH/RT)_per_s": 1.3}}, "300 °C": {"log10_of_the_rate_per_s": {"ωB97M-V": 5.5, "PBE0-D3(BJ)": 5.7, "r²SCAN-D4": 6.2, "ωB97M(2)": 5.1}, "spread_across_methods_in_powers_of_ten": 1.1, "in_ωB97M-V": {"set_by": "the saddle", "ΔH_kJ_per_mol": -46, "log10_of_the_prefactor_of_exp(−ΔH/RT)_per_s": 1.4}}, "400 °C": {"log10_of_the_rate_per_s": {"ωB97M-V": 5.0, "PBE0-D3(BJ)": 5.1, "r²SCAN-D4": 5.6, "ωB97M(2)": 4.6}, "spread_across_methods_in_powers_of_ten": 1.0, "in_ωB97M-V": {"set_by": "the saddle", "ΔH_kJ_per_mol": -46, "log10_of_the_prefactor_of_exp(−ΔH/RT)_per_s": 1.4}}}, "species": [{"species": "Co(iPr-amd)2", "name": "bis(N,N'-diisopropylacetamidinato)cobalt", "formula": "C16H34CoN4", "spin": "quartet", "⟨S²⟩_in_ωB97M-V": 3.759, "spins_tried": ["doublet", "quartet"], "electronic_energies_of_other_low_spins_over_this_one_kJ_per_mol": {"doublet": {"ωB97M-V": 59.5, "PBE0-D3(BJ)": 60.4, "r²SCAN-D4": 37.2, "ωB97M(2)": 22.6}}, "starts_relaxed": {"by the learned potential": 98, "by DFT, until clearly higher": 4}, "in_PBE0-D3(BJ)": {"bonds_to_the_centre": [{"ligand": "iPr-amd", "count": 2, "binds": "by 2 of its 2 possible donor atoms", "distances_Å": {"Co–N": [2.012, 2.016]}, "sum_of_those_bonds'_orders": 0.69, "ligand's_intrinsic_charge_e": -0.59}], "angles_degrees": {"N–Co–N": [66, 134, 135, 136]}, "centre's_charge_e": {"intrinsic": 1.19, "Bader": 1.22}, "centre's_intrinsic_spin_population": 2.67, "dipole_moment_D": 0.09, "highest_filled_level_eV": -5.37, "orbital_gap_eV": 5.04, "zero_point_energy_kJ_per_mol": 1279.2, "entropy_at_298_K_J_per_mol_K": 772, "strongest_harmonic_infrared_bands_[cm⁻¹,km/mol]": [[1360, 192], [1460, 191], [1573, 1163], [3040, 188], [3119, 383]], "atoms_Å": "Co 0.000 0.000 0.000; C 3.150 0.797 -1.582; C 2.344 2.000 -1.123; C 3.024 2.693 0.052; N 1.020 1.557 -0.775; C -0.063 2.317 -0.751; C -0.120 3.748 -1.189; N -1.107 1.657 -0.277; C -2.446 2.180 -0.215; C -3.132 1.634 1.027; C -3.232 1.816 -1.471; H 3.211 0.060 -0.777; H 4.165 1.086 -1.862; H 2.673 0.318 -2.439; H 2.300 2.710 -1.962; H 4.037 3.013 -0.207; H 2.459 3.571 0.372; H 3.085 2.007 0.900; H -0.324 4.392 -0.331; H 0.814 4.069 -1.644; H -0.928 3.897 -1.906; H -2.421 3.275 -0.132; H -4.157 1.999 1.107; H -3.157 0.542 0.986; H -2.586 1.921 1.927; H -3.278 0.729 -1.573; H -4.253 2.203 -1.429; H -2.750 2.214 -2.366; C 0.171 -0.155 3.671; C 0.749 -1.334 2.905; C 2.272 -1.341 2.992; N 0.313 -1.261 1.536; C 0.045 -2.309 0.775; C 0.059 -3.720 1.277; N -0.241 -1.947 -0.466; C -0.688 -2.828 -1.511; C -2.182 -3.114 -1.395; C -0.363 -2.192 -2.852; H 0.488 -0.167 4.716; H 0.509 0.781 3.220; H -0.919 -0.169 3.635; H 0.376 -2.256 3.372; H 2.693 -2.191 2.451; H 2.670 -0.429 2.539; H 2.613 -1.389 4.029; H -0.741 -3.864 2.006; H -0.079 -4.438 0.472; H 1.001 -3.938 1.782; H -0.151 -3.786 -1.459; H -2.525 -3.768 -2.200; H -2.742 -2.177 -1.449; H -2.418 -3.590 -0.442; H -0.873 -1.230 -2.942; H 0.710 -2.012 -2.942; H -0.682 -2.829 -3.679"}}, {"species": "HF", "name": "hydrogen fluoride", "formula": "HF", "smiles": "F", "spin": "singlet"}, {"species": "CoF(iPr-amd)", "name": "(N,N'-diisopropylacetamidinato)fluorocobalt", "formula": "C8H17CoFN2", "spin": "quartet", "⟨S²⟩_in_ωB97M-V": 3.761, "spins_tried": ["doublet", "quartet"], "electronic_energies_of_other_low_spins_over_this_one_kJ_per_mol": {"broken-symmetry doublet (a mixture of spins, with ⟨S²⟩ = 1.12 in ωB97M-V)": {"ωB97M-V": 68.3, "PBE0-D3(BJ)": 67.3, "r²SCAN-D4": 42.5, "ωB97M(2)": 46.2}}, "starts_relaxed": {"by the learned potential": 70, "by DFT, until clearly higher": 4}, "in_PBE0-D3(BJ)": {"bonds_to_the_centre": [{"ligand": "F", "count": 1, "distances_Å": {"Co–F": 1.78}, "bond_order": 0.46, "relaxed_force_constant_N_per_m": 335, "ligand's_intrinsic_charge_e": -0.74}, {"ligand": "iPr-amd", "count": 1, "binds": "by 2 of its 2 possible donor atoms", "distances_Å": {"Co–N": [1.977, 1.98]}, "sum_of_those_bonds'_orders": 0.81, "ligand's_intrinsic_charge_e": -0.51}], "angles_degrees": {"F–Co–N": [145], "N–Co–N": [67]}, "centre's_charge_e": {"intrinsic": 1.26, "Bader": 1.26}, "centre's_intrinsic_spin_population": 2.7, "dipole_moment_D": 5.69, "highest_filled_level_eV": -6.23, "orbital_gap_eV": 4.73, "zero_point_energy_kJ_per_mol": 645.2, "entropy_at_298_K_J_per_mol_K": 545, "strongest_harmonic_infrared_bands_[cm⁻¹,km/mol]": [[639, 169], [1457, 126], [1550, 290], [1560, 378], [3124, 148]], "atoms_Å": "Co 0.000 0.000 0.000; F 1.627 0.078 0.718; C -1.226 2.560 -2.939; C -1.726 2.303 -1.523; C -1.178 3.335 -0.554; N -1.345 0.988 -1.066; C -1.966 -0.143 -1.367; C -3.218 -0.250 -2.177; N -1.333 -1.186 -0.850; C -1.808 -2.548 -0.915; C -0.618 -3.486 -1.021; C -2.664 -2.886 0.300; H -1.512 3.558 -3.280; H -0.136 2.485 -2.968; H -1.631 1.830 -3.641; H -2.821 2.392 -1.521; H -1.563 3.165 0.453; H -0.088 3.275 -0.516; H -1.454 4.344 -0.864; H -3.002 -0.753 -3.122; H -3.963 -0.849 -1.652; H -3.641 0.726 -2.397; H -2.421 -2.677 -1.816; H -0.943 -4.526 -1.071; H 0.029 -3.373 -0.147; H -0.025 -3.262 -1.909; H -2.074 -2.778 1.213; H -3.525 -2.219 0.377; H -3.030 -3.914 0.249"}}, {"species": "HiPr-amd", "name": "N,N'-diisopropylacetamidine", "formula": "C8H18N2", "smiles": "CC(=NC(C)C)NC(C)C", "spin": "singlet"}], "run_times": ["search over shapes, conformers and spins, with the learned potential OrbMol-v2, 4 runs (2 to 55 atoms): 10 to 1,505 s each on 4 vCPUs (AMD EPYC).", "PBE0-D3(BJ) relaxations and vibrations, in the DFT code (55 atoms): 5,958 s on 32 vCPUs (AMD EPYC).", "single points in four functionals, with PBE0's charges and bond orders, in the DFT code, 3 runs (55 to 57 atoms): 717 to 1,360 s each on 32 vCPUs (AMD EPYC).", "PBE0-D3(BJ) relaxations and vibrations, in the DFT code (2 atoms): 4 s on 4 vCPUs (AMD EPYC).", "single points in four functionals, with PBE0's charges and bond orders, in the DFT code (2 atoms): 9 s on 4 vCPUs (AMD EPYC).", "PBE0-D3(BJ) relaxations and vibrations, in the DFT code, 2 runs (28 to 29 atoms): 95 to 2,453 s each on 16 vCPUs (AMD EPYC).", "single points in four functionals, with PBE0's charges and bond orders, in the DFT code, 3 runs (28 to 29 atoms): 60 to 632 s each on 16 vCPUs (AMD EPYC).", "search for the saddle point, with the learned potential OrbMol-v2 (57 atoms): 4,216 s on 4 vCPUs (AMD EPYC).", "PBE0-D3(BJ) saddle search and vibrations, in the DFT code (57 atoms): 3,840 s on 32 vCPUs (AMD EPYC)."]}